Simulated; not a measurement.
{"material": "amorphous Ga₀.₉Mg₀.₁O₁.₄₅ on Ge", "family": "amorphous insulators on silicon, germanium and other cubic channels", "design": {"channel": "Ge", "host": "Ga", "guest": "Mg", "share": 0.1, "nitrogen": 0}, "what": "one cell of amorphous Ga₀.₉Mg₀.₁O₁.₄₅", "formula": "Ga46Mg5O74", "method": "Quenched from the melt with the learned potential PET-MAD, which also gave the vibrations, and relaxed with its cell in r²SCAN (our DFT code). The gap with vibrations is from one snapshot, so its difference from the gap at rest is noisy. A gap is at Γ. It passes over one filled level for every 20 anions, and up to as many empty ones that are spread over fewer than ten atoms. The optical permittivity is from r²SCAN in VASP.", "check_against_measurements": {"summary": "This method failed its check, against internal photoemission from one group on 12 channels and photoemission from seven groups on silicon. Between channels, a change in the insulator's conduction edge over the channel's valence edge was 0.68 eV off (root mean square), where 0.5 was allowed and predicting no change gives 0.70. A change of insulator was 0.69 eV off for electrons, against 0.64, and 0.87 for holes, against 0.92. Without silica, both were about twice as far off as predicting no change. Against internal photoemission, the conduction edges of insulators other than silica lay 0.5 eV too low on silicon, on average, and 0.5 eV too high on germanium. Barriers for holes were 0.7 eV too high on average, and Al₂O₃'s and HfO₂'s on silicon 0.9 to 2.3 eV too high. Nine of the alloy channels weren't compared, SiGe among them. The channel's gap, which the barrier for electrons subtracts, is unchecked, as are the density, the permittivity and the bonds.", "properties": {}}, "caveats": ["By our own rule, a cell is partly crystallised if its cations' strongest Bragg peak is over half a perfect crystal's. Glassy ones have 0.15 to 0.4 of it, and some lie between.", "The hybrid's gaps of these glasses can miss those of real films by about 2 eV either way. Silica's is 9.9 eV against a measured 8.9 (Afanas'ev and Stesmans, 2000)."], "quench_ps": 15.3, "partly_crystallised": false, "density_g_cm3": 4.815, "optical_permittivity_zz": 3.349, "gap_ev": {"r2scan": 2.643, "hse06": 3.797, "dielectric_dependent_pbe0": 5.021, "dielectric_dependent_pbe0_with_vibrations": 4.842}, "cations": {"Ga": {"anions_around": 4.37, "median_bond_angstrom": 1.878}, "Mg": {"anions_around": 4.8, "median_bond_angstrom": 2.06}}, "largest_force_left_ev_angstrom": 0.044, "structure_from_learned_potential": {"lattice_angstrom": [[11.599, 0.0, 0.0], [0.0, 11.599, 0.0], [0.0, 0.0, 11.599]], "sites_fractional": [["O", 0.7191, 0.2939, 0.5361], ["O", 0.593, 0.3973, 0.3217], ["Ga", 0.4399, 0.4525, 0.8198], ["O", 0.0153, 0.9525, 0.434], ["Ga", 0.0572, 0.1047, 0.3819], ["O", 0.3707, 0.4262, 0.2212], ["O", 0.4091, 0.1802, 0.9171], ["Ga", 0.2723, 0.654, 0.6571], ["Ga", 0.7273, 0.7904, 0.3513], ["O", 0.1528, 0.568, 0.7255], ["O", 0.7506, 0.9939, 0.0384], ["O", 0.3992, 0.8946, 0.5495], ["Ga", 0.1383, 0.3614, 0.4467], ["Ga", 0.9623, 0.0331, 0.7498], ["O", 0.0448, 0.7647, 0.8311], ["Ga", 0.8556, 0.5229, 0.0284], ["O", 0.7411, 0.5591, 0.7303], ["Mg", 0.8634, 0.5739, 0.31], ["O", 0.5431, 0.7297, 0.8764], ["Ga", 0.8573, 0.9318, 0.4911], ["O", 0.9592, 0.1433, 0.2627], ["O", 0.1713, 0.278, 0.8428], ["O", 0.6519, 0.1889, 0.9415], ["Ga", 0.0893, 0.5253, 0.1494], ["O", 0.4064, 0.5749, 0.7318], ["O", 0.9201, 0.6538, 0.6377], ["Ga", 0.4513, 0.2009, 0.098], ["O", 0.9422, 0.9006, 0.646], ["O", 0.2927, 0.2364, 0.0957], ["O", 0.7848, 0.3261, 0.829], ["O", 0.7645, 0.7777, 0.7952], ["Ga", 0.6, 0.1191, 0.3046], ["Ga", 0.6929, 0.3409, 0.2045], ["O", 0.9747, 0.7083, 0.3374], ["O", 0.7224, 0.1877, 0.2328], ["O", 0.94, 0.5221, 0.8948], ["Ga", 0.1597, 0.8766, 0.8125], ["Ga", 0.2412, 0.3272, 0.9682], ["O", 0.156, 0.9633, 0.6627], ["O", 0.8045, 0.0742, 0.5303], ["Ga", 0.23, 0.3378, 0.2123], ["O", 0.326, 0.7924, 0.0625], ["Ga", 0.0842, 0.293, 0.7178], ["Mg", 0.3775, 0.0388, 0.4463], ["O", 0.1919, 0.3205, 0.5987], ["O", 0.3454, 0.6163, 0.5205], ["Ga", 0.6508, 0.0757, 0.5727], ["O", 0.5724, 0.9789, 0.8765], ["Ga", 0.9856, 0.8515, 0.2686], ["O", 0.7793, 0.7919, 0.5032], ["Ga", 0.6882, 0.915, 0.7868], ["O", 0.5843, 0.4643, 0.5637], ["Ga", 0.3374, 0.2565, 0.6152], ["Ga", 0.598, 0.9717, 0.0478], ["O", 0.9845, 0.1733, 0.6871], ["O", 0.5959, 0.1686, 0.6905], ["O", 0.7817, 0.5559, 0.4609], ["O", 0.0772, 0.3828, 0.281], ["O", 0.5926, 0.693, 0.5965], ["O", 0.8198, 0.3927, 0.3084], ["O", 0.1413, 0.7328, 0.5258], ["Ga", 0.3221, 0.9531, 0.6773], ["Ga", 0.4358, 0.3352, 0.3461], ["O", 0.4499, 0.2872, 0.5004], ["O", 0.2946, 0.9706, 0.8423], ["O", 0.5602, 0.8146, 0.1054], ["Ga", 0.9432, 0.2962, 0.2987], ["Ga", 0.6967, 0.4245, 0.4443], ["O", 0.1869, 0.6081, 0.2548], ["O", 0.1961, 0.0235, 0.0737], ["O", 0.2773, 0.7905, 0.736], ["Ga", 0.5417, 0.8323, 0.5418], ["Mg", 0.8732, 0.2291, 0.5715], ["O", 0.372, 0.9405, 0.2968], ["Ga", 0.2357, 0.9777, 0.2263], ["Ga", 0.0345, 0.0278, 0.0292], ["Ga", 0.9145, 0.7701, 0.7461], ["O", 0.9352, 0.5462, 0.1585], ["O", 0.9647, 0.9374, 0.1391], ["O", 0.1303, 0.6376, 0.0381], ["O", 0.4654, 0.1958, 0.2625], ["Mg", 0.8297, 0.0454, 0.1861], ["O", 0.8296, 0.9117, 0.321], ["O", 0.0091, 0.2483, 0.4534], ["Ga", 0.0375, 0.5482, 0.6207], ["Ga", 0.5703, 0.312, 0.6119], ["O", 0.6179, 0.9859, 0.2214], ["Ga", 0.854, 0.4524, 0.7767], ["Ga", 0.6612, 0.6301, 0.8507], ["O", 0.0822, 0.5123, 0.4727], ["O", 0.5066, 0.604, 0.0946], ["O", 0.5571, 0.0682, 0.4467], ["Ga", 0.6499, 0.675, 0.1166], ["O", 0.1517, 0.3989, 0.0796], ["O", 0.8072, 0.0308, 0.7991], ["O", 0.7593, 0.4, 0.0684], ["O", 0.3574, 0.44, 0.9563], ["O", 0.4498, 0.0364, 0.0765], ["O", 0.206, 0.0728, 0.3519], ["O", 0.3441, 0.101, 0.6093], ["O", 0.2667, 0.3091, 0.3674], ["Ga", 0.088, 0.8739, 0.5569], ["Ga", 0.4506, 0.4576, 0.0896], ["Ga", 0.2082, 0.7275, 0.1409], ["O", 0.6297, 0.9309, 0.6377], ["Ga", 0.3235, 0.0487, 0.9721], ["O", 0.5708, 0.8084, 0.3799], ["O", 0.5851, 0.474, 0.8851], ["O", 0.742, 0.6336, 0.9956], ["O", 0.7351, 0.674, 0.2458], ["O", 0.5509, 0.3309, 0.0843], ["O", 0.9295, 0.1455, 0.0139], ["O", 0.0524, 0.9878, 0.8738], ["Ga", 0.755, 0.6466, 0.5883], ["Ga", 0.5048, 0.8802, 0.2523], ["O", 0.9697, 0.4064, 0.6716], ["Mg", 0.0875, 0.6102, 0.8799], ["Ga", 0.4804, 0.578, 0.5875], ["Ga", 0.5397, 0.1349, 0.8371], ["Ga", 0.7959, 0.1117, 0.9396], ["Ga", 0.6728, 0.3495, 0.9404], ["Ga", 0.1172, 0.6514, 0.3915], ["Ga", 0.4515, 0.7312, 0.9993], ["O", 0.1515, 0.8409, 0.2407], ["O", 0.4407, 0.3269, 0.7221]]}, "structure_after_r2scan": {"lattice_angstrom": [[11.552, 0.121, 0.011], [0.121, 11.817, 0.105], [0.011, 0.105, 11.404]], "sites_fractional": [["O", 0.7199, 0.2965, 0.5357], ["O", 0.592, 0.3969, 0.3191], ["Ga", 0.4391, 0.4536, 0.8156], ["O", 0.0154, 0.9523, 0.4317], ["Ga", 0.056, 0.1053, 0.3834], ["O", 0.3687, 0.4252, 0.2178], ["O", 0.4084, 0.1794, 0.9134], ["Ga", 0.271, 0.6588, 0.6557], ["Ga", 0.7286, 0.7932, 0.3509], ["O", 0.1566, 0.5684, 0.7276], ["O", 0.7529, 0.9933, 0.0385], ["O", 0.3994, 0.8985, 0.5532], ["Ga", 0.1371, 0.3606, 0.4465], ["Ga", 0.9658, 0.0285, 0.7478], ["O", 0.0461, 0.7641, 0.8321], ["Ga", 0.8536, 0.5196, 0.0307], ["O", 0.7403, 0.5599, 0.731], ["Mg", 0.8659, 0.5769, 0.3126], ["O", 0.5411, 0.7313, 0.8727], ["Ga", 0.8561, 0.9302, 0.4928], ["O", 0.9604, 0.1478, 0.2609], ["O", 0.1681, 0.2678, 0.8467], ["O", 0.6527, 0.1889, 0.9392], ["Ga", 0.0907, 0.5292, 0.1501], ["O", 0.4068, 0.5771, 0.7285], ["O", 0.9223, 0.6509, 0.6406], ["Ga", 0.4501, 0.2025, 0.0925], ["O", 0.9429, 0.8984, 0.6447], ["O", 0.2909, 0.239, 0.094], ["O", 0.7812, 0.3284, 0.8241], ["O", 0.7663, 0.777, 0.7974], ["Ga", 0.5988, 0.1168, 0.3012], ["Ga", 0.6933, 0.3381, 0.2046], ["O", 0.9769, 0.7093, 0.3376], ["O", 0.7215, 0.1859, 0.2314], ["O", 0.9396, 0.5215, 0.8957], ["Ga", 0.162, 0.8724, 0.8175], ["Ga", 0.2381, 0.3308, 0.9653], ["O", 0.1544, 0.9634, 0.6624], ["O", 0.8029, 0.0723, 0.5283], ["Ga", 0.2292, 0.3381, 0.2107], ["O", 0.3215, 0.7944, 0.0587], ["Ga", 0.0818, 0.2868, 0.7187], ["Mg", 0.3753, 0.0411, 0.4467], ["O", 0.1911, 0.3184, 0.6002], ["O", 0.3456, 0.6264, 0.5154], ["Ga", 0.6484, 0.0727, 0.5721], ["O", 0.5749, 0.9795, 0.8768], ["Ga", 0.9882, 0.8537, 0.2732], ["O", 0.7823, 0.7903, 0.5046], ["Ga", 0.6923, 0.9138, 0.7887], ["O", 0.58, 0.4645, 0.5583], ["Ga", 0.3392, 0.2558, 0.6161], ["Ga", 0.5997, 0.9709, 0.049], ["O", 0.9836, 0.1698, 0.6886], ["O", 0.5955, 0.1674, 0.6876], ["O", 0.7841, 0.5535, 0.4632], ["O", 0.0761, 0.3834, 0.2828], ["O", 0.5935, 0.6928, 0.5964], ["O", 0.818, 0.3917, 0.3083], ["O", 0.1417, 0.7334, 0.5288], ["Ga", 0.3211, 0.9572, 0.6802], ["Ga", 0.4366, 0.3343, 0.3434], ["O", 0.4514, 0.2858, 0.4995], ["O", 0.2967, 0.9677, 0.8451], ["O", 0.5586, 0.8144, 0.1058], ["Ga", 0.9437, 0.2972, 0.2993], ["Ga", 0.6976, 0.4268, 0.4424], ["O", 0.1887, 0.6076, 0.2568], ["O", 0.1974, 0.0277, 0.0752], ["O", 0.277, 0.7898, 0.7384], ["Ga", 0.5416, 0.8329, 0.5458], ["Mg", 0.8691, 0.2234, 0.5717], ["O", 0.3723, 0.9421, 0.2986], ["Ga", 0.2345, 0.976, 0.2288], ["Ga", 0.0372, 0.0307, 0.0294], ["Ga", 0.9157, 0.7678, 0.7458], ["O", 0.935, 0.5459, 0.1602], ["O", 0.9697, 0.9429, 0.1432], ["O", 0.1304, 0.6417, 0.0392], ["O", 0.4662, 0.198, 0.2589], ["Mg", 0.8335, 0.0494, 0.1846], ["O", 0.8288, 0.9123, 0.3217], ["O", 0.0081, 0.2468, 0.4552], ["Ga", 0.04, 0.5443, 0.6248], ["Ga", 0.5711, 0.3133, 0.6098], ["O", 0.6176, 0.9844, 0.2215], ["Ga", 0.8541, 0.4523, 0.7779], ["Ga", 0.6566, 0.6274, 0.8509], ["O", 0.0853, 0.5124, 0.4741], ["O", 0.5024, 0.6048, 0.0946], ["O", 0.5544, 0.067, 0.4454], ["Ga", 0.6457, 0.6732, 0.12], ["O", 0.1494, 0.4041, 0.0772], ["O", 0.809, 0.0281, 0.7962], ["O", 0.7609, 0.3961, 0.0671], ["O", 0.3537, 0.4403, 0.9524], ["O", 0.4509, 0.0389, 0.0762], ["O", 0.2052, 0.071, 0.3546], ["O", 0.3425, 0.1031, 0.612], ["O", 0.2672, 0.3061, 0.3678], ["Ga", 0.0908, 0.8738, 0.5565], ["Ga", 0.4505, 0.4595, 0.0849], ["Ga", 0.2084, 0.7277, 0.1429], ["O", 0.6317, 0.9293, 0.6376], ["Ga", 0.3237, 0.0514, 0.9711], ["O", 0.572, 0.8106, 0.3826], ["O", 0.582, 0.4751, 0.8861], ["O", 0.7369, 0.6281, 0.9979], ["O", 0.7345, 0.6761, 0.2488], ["O", 0.5493, 0.3309, 0.0781], ["O", 0.9276, 0.1444, 0.0116], ["O", 0.0544, 0.9834, 0.8757], ["Ga", 0.7574, 0.6469, 0.5883], ["Ga", 0.5049, 0.8813, 0.2535], ["O", 0.973, 0.406, 0.6752], ["Mg", 0.0866, 0.6102, 0.8811], ["Ga", 0.4812, 0.5823, 0.5818], ["Ga", 0.5415, 0.1337, 0.8363], ["Ga", 0.7956, 0.109, 0.9363], ["Ga", 0.6706, 0.3478, 0.9396], ["Ga", 0.1202, 0.6512, 0.3952], ["Ga", 0.4496, 0.7345, 0.998], ["O", 0.155, 0.8398, 0.2445], ["O", 0.4416, 0.3283, 0.7218]]}, "run_times": ["r²SCAN and HSE06 on the channel's crystal in our DFT code (8 atoms): 44 s on 16 vCPUs (Intel Xeon).", "melt, quench and vibrations of the glass with PET-MAD, 6 runs (125 atoms): 1,055 to 1,255 s each on 4 vCPUs (Intel Xeon).", "r²SCAN relaxation of the glass in our DFT code, 6 runs (125 atoms): 165 to 654 s each on 16 vCPUs (AMD EPYC, Intel Xeon).", "levels of the glass in our DFT code, once with HSE06 and twice with dielectric-dependent PBE0, 6 runs (125 atoms): 412 to 789 s each on 16 vCPUs (AMD EPYC, Intel Xeon).", "melt and quench of the insulator on the channel with PET-MAD, 10 runs (256 atoms): 844 to 1,543 s each on 16 vCPUs (AMD EPYC, Intel Xeon).", "r²SCAN relaxation of the stack in our DFT code, 10 runs (256 atoms): 254 to 946 s each on 16 vCPUs (AMD EPYC, Intel Xeon)."]}